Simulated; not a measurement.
{"formula": "KDyS2", "space_group": "R-3m", "property": "point defect", "of": {"defect": "N on S's site"}, "method": {"name": "HSE06 supercell at one k-point, with the atoms held where r²SCAN+rVV10 left them after a search in PBEsol, and corrected for its size", "program": "VASP 6.6.1, with our DFT code for the band gap and the permittivities, and pydefect 0.10.1 for the correction"}, "notes": ["Charges from +3 to −1 were calculated, in a supercell of 48 atoms whose images lie 11.1 Å apart. There, at one mean-value k-point, away from Γ, VASP relaxed 17 defect structures with PBEsol, and then, with r²SCAN+rVV10, the best at each charge that the defect held. A relaxation stops, often at its first step in the second functional, once it is predicted to gain under 4 meV more in the first or 8 meV in the second, and that gain is counted. One that runs out of steps may have up to 50 meV left. The size correction (after Kumagai and Oba) uses a static permittivity of 6.9 to 13.2 by axis.", "Only the nearest neighbours are listed, so longer bonds may be left out.", "The remaining notes are on the crystal's structure and ground state.", "Dy is calculated as trivalent, with its 4f electrons held in the core, so their moment and levels are left out. Its PAW file is pslibrary's, regenerated with an added f projector that was set by agreement with VASP.", "The gap in r²SCAN+rVV10 is usually too narrow, but the 4f levels that are left out, above all Pr's and Tb's, can really lie inside a wide gap, and make the real one narrower still."], "caution": "Some of these results are doubtful; see the notes after them.", "values": {"host_band_gap_eV": 3.22, "stable_charges": null, "transition_levels": [{"charges": "+2/-1", "above_valence_band_eV": null, "below_conduction_band_eV": null}]}, "structure": {"cell": {"a": 4.016, "c": 21.791}, "sites": [["K", "3a", 0, 0, 0], ["Dy", "3b", 0, 0, 0.5], ["S", "6c", 0, 0, 0.2347]], "relaxed_in": "r²SCAN+rVV10", "starting_structure": "a measured one from the Crystallography Open Database"}, "ground_state": {"method": "r²SCAN+rVV10", "program": "our DFT code", "energy_above_hull_meV_per_atom": 0, "magnetic_order_without_4f_moments": "none"}, "notes_on_the_results": {"notes": ["VASP then ran HSE06 on four of the defect's structures and on the perfect cell, with the atoms held. Those are the states that were stable in r²SCAN or might become so, and the hybrid hasn't tested any other charge. The valence-band top is the perfect cell's highest level, moved by r²SCAN's step from its k-point to the true top, and the gap of 3.2 eV is HSE06's by our DFT code. The 4f electrons of Dy are held in the core, so any band edge, level or trapping that they would bring is left out.", "The study in r²SCAN has these doubts. The closed shell at a charge of +1 came out unstable beside a stable open one, from whose structure it wasn't started. So a lower form or spin of it may have been missed, and its energy and levels aren't settled. The hybrid ran only on its structures, so a level beside a charge of +1 isn't settled here either.", "As the Fermi level rises through the gap, the defect's charge seems to go from +2 to −1. (+2/−1) isn't settled, and came out 0.88 eV above the valence-band top and 2.34 eV below the conduction-band bottom. It takes more than one electron at once (negative U), and there the charge +1 lies 0.10 eV higher and 0 lies 0.04 eV higher.", "Counting from the valence-band top, the study from r²SCAN+rVV10's energies, in the same gap, has (+2/0) at 0.70 eV; (0/−1) at 0.81 eV. Not all of that study's levels are settled.", "At a charge of −1, it has 3 Dy at 2.22 Å, where S had 3 Dy at 2.75 Å and 3 K at 3.16 Å (of which 3 K are now 3.51 Å away), and lies 0.5 Å off the site. At a charge of +2, with one unpaired electron and 67% of the atoms' spin on one N, it has 1 S at 1.70 Å and 2 Dy at 2.28 Å, where S had 3 Dy at 2.75 Å and 3 K at 3.16 Å (of which 3 K are now 3.86 to 4.90 Å away and 1 Dy is now 3.69 Å away), and lies 1.9 Å off the site.", "HSE06 often makes so wide a gap too narrow, by a few tenths of an eV or, in the widest, by over 2 eV, so levels may lie further from one edge or both than is given, and one just inside the true gap may be missed.", "The remaining notes are on the crystal's structure and ground state.", "Learned potentials relaxed some other structures of this formula and put them higher, and DFT didn't calculate them, so one may still be lower."], "on_the_method": {"known_error": "Only two deep acceptors' levels were checked, which were 0.06 and 0.13 eV deeper than measured."}}, "run_times": {"this_property": ["Our DFT code, r²SCAN single point, 2 runs (4 atoms): 6 s (108 k-points) and 8 s (400 k-points) on 4 vCPUs (AMD EPYC).", "Our DFT code, r²SCAN single point with band energies, 3 runs (4 atoms): from 6 s (108 k-points, bands at 8 k-points) to 8 s (108 k-points, bands at 68 k-points) on 4 vCPUs (AMD EPYC), summing to 20 s.", "Our DFT code, HSE06 single point (4 atoms, 108 k-points): 11 s on 16 vCPUs (AMD EPYC).", "Our DFT code, r²SCAN DFPT Γ-point phonons, permittivity and Born charges with their ground state (4 atoms, 108 k-points, 256-point k-mesh for the field's response in a reduced basis, 400-point k-mesh for the sum of the electric susceptibility): 2.8 min on 4 vCPUs (AMD EPYC).", "pydefect, finite-size charge corrections, 21 runs: 2 to 3 s each on 4 vCPUs (AMD EPYC), summing to 44 s.", "Its runs, timed or not, include those on the perfect crystal, and the semilocal search for the defect's structures."]}}